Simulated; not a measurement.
{"formula": "Hf2TaGe6", "space_group": "C222", "property": "orbital make-up of the electronic states", "method": {"name": "r²SCAN, with Löwdin's projections of the states", "program": "our DFT code", "known_error": "In our tests on 61 crystals, our DFT code and VASP agreed within 0.05 eV on a centre and 1 point on a share nine times in ten, but another choice of orbitals often changes a share by 10 to 60% of itself, and typically moves a centre by 0.1 eV, or by 0.3 for an early metal's d and 0.7 for a metal's p."}, "notes": ["Our DFT code projects the states on free atoms' orbitals, made orthogonal by Löwdin's method, and our own script averages over energy, so counts and shares are approximate.", "A shell's centre is the mean energy of the middle 80% of its filled states, over all its element's atoms, and its marks are the means around their 10% and 90% points. Its count includes its share of the bonds, so a formally empty shell has one too.", "Energies are from the Fermi level, and states are counted down to −17 eV. A shell may have gaps between its marks, so its centre is a mean and needn't be a level. Weight in a distant band can pull a mark far out, and the centre too.", "Densities of states are of both spins, and are converged to about 5%, except beside narrow peaks and in dips. Those at the Fermi level are averaged over about 0.1 eV, so beside a steep edge they take in its tail.", "The rest of the states lies in shells that aren't named, such as most elements' outer s, or in no orbital, as between the atoms. Most metals' empty p shells aren't projected on, so their neighbours' counts and shares take in part of that weight.", "These states are calculated without spin–orbit coupling, which would split Hf 5d and Ta 5d."], "values": {"filled_shells": {"Hf 5d": {"electrons_per_atom": 3.3, "centre_eV": -2.61, "lower_mark_eV": -8.2, "upper_mark_eV": -0.5}, "Ta 5d": {"electrons_per_atom": 4.2, "centre_eV": -2.38, "lower_mark_eV": -7.1, "upper_mark_eV": -0.6}, "Ge 4s": {"electrons_per_atom": 1.4, "centre_eV": -8.47, "lower_mark_eV": -11.7, "upper_mark_eV": -3.2}, "Ge 4p": {"electrons_per_atom": 2.7, "centre_eV": -3.57, "lower_mark_eV": -9.0, "upper_mark_eV": -1.1}}, "states_at_the_fermi_level_per_eV_per_atom": 0.26, "mean_states_per_eV_per_atom_in_ranges_from_the_fermi_level": {"−1.5 to 0 eV": 0.56, "−0.3 to 0 eV": 0.32, "0 to 0.3 eV": 0.23, "0 to 1.5 eV": 0.29}, "shares_at_the_fermi_level_percent": {"Hf 5d": 38, "Ge 4p": 33, "Ta 5d": 22, "Ge 4s": 5, "the rest": 3}, "states_at_the_fermi_level_per_eV_per_atom_of_its_element": {"Hf 5d": 0.45, "Ta 5d": 0.51, "Ge 4s": 0.018, "Ge 4p": 0.13}}, "structure": {"cell": {"a": 5.039, "b": 8.766, "c": 6.92}, "sites": [["Hf", "4k", 0.25, 0.25, 0.6662], ["Ta", "2a", 0, 0, 0], ["Ge", "4g", 0, 0.334, 0], ["Ge", "8l", 0.244, 0.4193, 0.3295]], "relaxed_in": "r²SCAN", "starting_structure": "a calculated one from the Alexandria database"}, "ground_state": {"method": "r²SCAN", "program": "our DFT code", "energy_above_hull_meV_per_atom": 56, "magnetic_order": "none"}, "notes_on_the_results": {"notes": ["Within 1.5 eV of the Fermi level the density of states, per eV and atom and averaged over about 0.1 eV, is highest (1.04) at the lower end of that range. Within 1.5 eV of the Fermi level it is lowest (0.20) at +0.35 eV."]}, "run_times": {"this_property": ["Our DFT code, r²SCAN single point with density of states (9 atoms, 320 k-points, 2,250-point k-mesh for the density of states): 40 s on 16 vCPUs (AMD EPYC)."]}}